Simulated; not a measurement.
{"formula": "Ag2GaSnSe4", "space_group": "I-4", "property": "relaxed structure and formation energy", "method": {"name": "r²SCAN+rVV10", "program": "dft"}, "notes": ["A learned potential took the relaxation's first steps, and DFT finished it. No distortion of lower symmetry was looked for, except any that an order of spins or orbitals brings, so the crystal may be unstable against one.", "The values with spin–orbit coupling rest on a further run, with no atom moved and the spins started along c. All the others leave it out.", "The hull is built from a list of measured and predicted phases of these elements, in the same method. Most of those were relaxed by a learned potential and then loosely by DFT, which in a few left the potential's cell as it was.", "In our tests the cohesive energies of 22 transition metals missed by 0.4 eV per atom on average, and a compound carries its elements' errors in proportion.", "The states at the Fermi level are averaged over about 0.1 eV.", "A label such as Ag1 counts that element's sites, in the structure's order.", "Our list of phases has no other structure of this formula, so none was compared."], "caution": "Some of these results are doubtful; see the notes after them.", "values": {"formation_energy_eV_per_atom": -0.332, "energy_above_hull_meV_per_atom": 103, "cohesive_energy_eV_per_atom": 3.29, "band_gap_eV": 0.0, "states_at_fermi_level_per_eV_per_atom": 0.51, "unenhanced_sommerfeld_coefficient_mJ_per_K2_per_mol_of_atoms": 1.2, "density_g_per_cm3": 5.54, "volume_Å3_per_atom": 26.99, "magnetic_order": "ferromagnetic", "kind_of_order_is_decided_in_this_method": false, "net_moment_μB_per_formula_unit": 0.44, "formation_energy_with_spin_orbit_eV_per_atom": -0.329, "band_gap_with_spin_orbit_eV": 0.0, "states_at_fermi_level_with_spin_orbit_per_eV_per_atom": 0.51, "dimensions_of_bonding": 3, "is_polar": false, "nearest_neighbours_Å": {"Ga–Se": 2.42, "Ag–Se": 2.62, "Sn–Se": 2.72}, "neighbours": {"Ag1": "4 Se at 2.66 Å [AgSe₄ tetrahedron, angles 105 to 118°]", "Ag2": "4 Se at 2.62 Å [AgSe₄ tetrahedron, angles 105 to 112°]", "Ga": "4 Se at 2.42 Å [GaSe₄ tetrahedron]", "Sn": "4 Se at 2.72 Å [SnSe₄ tetrahedron]", "Se": "1 Ga at 2.42 Å, 2 Ag at 2.62 and 2.66 Å and 1 Sn at 2.72 Å"}, "lowest_mixture_of_other_formulas": [{"formula": "AgGaSe2", "space_group": "I-42d", "share_of_atoms": 0.5, "formation_energy_eV_per_atom": -0.515, "structure_is_from": "the Materials Project"}, {"formula": "AgSnSe2", "space_group": "R-3m", "share_of_atoms": 0.5, "formation_energy_eV_per_atom": -0.357, "structure_is_from": "the Materials Project"}], "energy_above_that_mixture_meV_per_atom": 103}, "structure": {"cell": {"a": 6.05, "c": 11.8}, "sites": [["Ag", "2a", 0, 0, 0], ["Ag", "2c", 0, 0.5, 0.25], ["Ga", "2b", 0, 0, 0.5], ["Sn", "2d", 0, 0.5, 0.75], ["Se", "8g", 0.2267, 0.2408, 0.3844]], "relaxed_in": "r²SCAN+rVV10", "before_relaxation": {"source": "a calculated one from the Alexandria database", "space_group": "I-4", "cell": {"a": 6.133, "c": 12.042}, "sites": [["Ag", "2a", 0, 0, 0], ["Ag", "2c", 0, 0.5, 0.25], ["Ga", "2b", 0, 0, 0.5], ["Sn", "2d", 0, 0.5, 0.75], ["Se", "8g", 0.2279, 0.241, 0.3839]]}}, "notes_on_the_results": {"notes": ["Through its 4 Se, each Ag shares corners with 4 Ag (Ag–Se–Ag 106°), 4 Ga and 4 Sn. Through its 4 Se, Ga shares corners with 8 Ag and 4 Sn. Through its 4 Se, Sn shares corners with 8 Ag and 4 Ga.", "The formation energy is relative to fcc Ag, α-Ga, grey Sn and trigonal Se.", "The magnetic order is undecided, since no order with opposed spins was tried. DFT often gives a metal weak moments that the real one lacks, so this one's may not be real."], "on_the_method": {"known_error": "On compounds with a large volume per atom in our tests, it missed measured formation enthalpies by 0.06 eV per atom and volumes by 1.7% on average. Its competing phases and elements may have used any of our builds. Put on one zero, their energies agreed within 0.13 meV per atom in nine of ten, but about one magnetic run in fifty ended in another state."}}, "run_times": {"relaxation_and_ground_state": ["The learned potential PET-MAD, first guess at the structure, which DFT may not use (8 atoms): 13 s on 4 vCPUs (AMD EPYC).", "r²SCAN+rVV10 single point, 5 runs (8 atoms): from 10 s (144 k-points, light settings) to 30 s (144 k-points, spin-polarised, light settings) on 4 vCPUs (AMD EPYC), summing to 1.7 min.", "r²SCAN+rVV10 single point (8 atoms, 432 k-points, spin-polarised): 14 s on 16 vCPUs (AMD EPYC).", "r²SCAN+rVV10 relaxation, 2 runs (8 atoms, 200 k-points, spin-polarised, 5 steps): 19 to 23 s each on 16 vCPUs (AMD EPYC).", "r²SCAN+rVV10 single point with band energies, 3 runs (8 atoms, 432 k-points, spin-polarised): from 21 s (bands at 45 k-points) to 32 s (bands at 162 k-points) on 16 vCPUs (AMD EPYC), summing to 77 s.", "r²SCAN+rVV10 single point with density of states (8 atoms, 5×5×5 k-mesh, 10×10×10 k-mesh for the density of states, spin-polarised): 21 s on 16 vCPUs (AMD EPYC).", "r²SCAN+rVV10+SOC single point with density of states (8 atoms, 5×5×5 k-mesh, 10×10×10 k-mesh for the density of states): 64 s on 16 vCPUs (Intel Xeon).", "Together these used 66 vCPU-minutes."]}}